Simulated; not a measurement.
{"formula": "Sc4SeS3", "space_group": "Cmmm", "property": "orbital make-up of the electronic states", "method": {"name": "r²SCAN, with Löwdin's projections of the states", "program": "our DFT code", "known_error": "In our tests on 61 crystals, our DFT code and VASP agreed within 0.05 eV on a centre and 1 point on a share nine times in ten, but another choice of orbitals often changes a share by 10 to 60% of itself, and typically moves a centre by 0.1 eV, or by 0.3 for an early metal's d and 0.7 for a metal's p."}, "notes": ["Our DFT code projects the states on free atoms' orbitals, made orthogonal by Löwdin's method, and our own script averages over energy, so counts and shares are approximate.", "A shell's centre is the mean energy of the middle 80% of its filled states, over all its element's atoms, and its marks are the means around their 10% and 90% points. Its count includes its share of the bonds, so a formally empty shell has one too.", "Energies are from the Fermi level, and states are counted down to −17 eV. A shell may have gaps between its marks, so its centre is a mean and needn't be a level. Weight in a distant band can pull a mark far out, and the centre too.", "Densities of states are of both spins, and are converged to about 5%, except beside narrow peaks and in dips. Those at the Fermi level are averaged over about 0.1 eV, so beside a steep edge they take in its tail.", "The rest of the states lies in shells that aren't named, such as most elements' outer s, or in no orbital, as between the atoms. Most metals' empty p shells aren't projected on, so their neighbours' counts and shares take in part of that weight.", "The d shell of Sc is wide enough to take in part of the neighbours' states, so its weight in the filled states and at the Fermi level can be too high.", "These states are calculated without spin–orbit coupling, which would split Se 4p."], "caution": "The crystal's structure or ground state is in some doubt; see the notes after the results.", "values": {"filled_shells": {"Sc 3d": {"electrons_per_atom": 2.0, "centre_eV": -3.49, "lower_mark_eV": null, "upper_mark_eV": -0.3}, "Se 4p": {"electrons_per_atom": 4.8, "centre_eV": -4.91, "lower_mark_eV": -6.7, "upper_mark_eV": -3.8}, "S 3p": {"electrons_per_atom": 4.8, "centre_eV": -5.69, "lower_mark_eV": -7.0, "upper_mark_eV": -4.4}}, "states_at_the_fermi_level_per_eV_per_atom": 0.46, "mean_states_per_eV_per_atom_in_ranges_from_the_fermi_level": {"−1.5 to 0 eV": 0.31, "−0.3 to 0 eV": 0.45, "0 to 0.3 eV": 0.53, "0 to 1.5 eV": 0.93}, "shares_at_the_fermi_level_percent": {"Sc 3d": 87, "S 3p": 4, "Se 4p": 2, "the rest": 7}, "states_at_the_fermi_level_per_eV_per_atom_of_its_element": {"Sc 3d": 0.81, "Se 4p": 0.074, "S 3p": 0.045}}, "structure": {"cell": {"a": 7.48, "b": 10.549, "c": 3.724}, "sites": [["Sc", "4g", 0.2283, 0, 0], ["Sc", "4j", 0, 0.2384, 0.5], ["Se", "2c", 0.5, 0, 0.5], ["S", "2d", 0, 0, 0.5], ["S", "4e", 0.25, 0.25, 0]], "relaxed_in": "r²SCAN", "starting_structure": "a calculated one from the Alexandria database"}, "ground_state": {"method": "r²SCAN", "program": "our DFT code", "energy_above_hull_meV_per_atom": 32, "magnetic_order": "none"}, "notes_on_the_results": {"notes": ["Part of Sc 3d lies far down, among the s bands, which pull its lower mark down to −9.8 eV, so that isn't given as a value.", "Within 1.5 eV of the Fermi level the density of states, per eV and atom and averaged over about 0.1 eV, is highest (1.71) at the upper end of that range. Within 1.5 eV of the Fermi level it is lowest (0.12) at the lower end of that range.", "The remaining notes are on the crystal's structure and ground state.", "Another structure of this formula, one built by analogy with a form of Y₄SeS₃, in space group P6_3/mmc, lies 21 meV per atom below the crystal."]}, "run_times": {"this_property": ["Our DFT code, r²SCAN single point with density of states (8 atoms, 360 k-points, 2,178-point k-mesh for the density of states): 17 s on 16 vCPUs (AMD EPYC)."]}}